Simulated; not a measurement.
{"formula": "LiInP2O7", "space_group": "P2_1", "property": "effective masses", "method": {"name": "r²SCAN without spin–orbit coupling or phonons, as the bare bands' conductivity masses, averaged over each edge's carriers at 300 K", "program": "The DFT code and BoltzTraP2 26.3.1", "known_error": "We have no test on bands as narrow as its holes', whose masses depend strongly on the functional, and whose real carriers often hop as small polarons, while in our tests the electrons' masses of 12 semiconductors were 8% off HSE06's."}, "notes": ["A carrier's mass is the harmonic mean over directions.", "The distance to the next band is the least at one k-point, among the states within 0.1 eV of the edge.", "Coordinates of k are in the reciprocal axes of the conventional cell.", "The remaining notes are on the crystal's structure and ground state.", "The gap in r²SCAN is typically 20 to 30% too narrow, by our tests."], "caution": "Some of these results are doubtful; see the notes after them.", "structure": {"cell": {"a": 4.915, "b": 8.461, "c": 7.098, "beta": 109.65}, "sites": [["Li", "2a", 0.1883, 0, 0.1676], ["In", "2a", 0.2165, 0.3579, 0.2326], ["P", "2a", 0.2012, 0.0706, 0.5776], ["P", "2a", 0.4039, 0.6771, 0.0314], ["O", "2a", 0.0682, 0.5444, 0.3697], ["O", "2a", 0.1377, 0.1524, 0.3766], ["O", "2a", 0.2101, 0.8226, 0.9934], ["O", "2a", 0.2336, 0.5234, 0.0047], ["O", "2a", 0.3658, 0.9183, 0.5802], ["O", "2a", 0.3915, 0.1751, 0.0885], ["O", "2a", 0.4051, 0.1939, 0.7365]], "relaxed_in": "r²SCAN", "starting_structure": "a calculated one from the Materials Project"}, "values": {"electron_mass_mₑ": 0.56, "electron_masses_by_direction_mₑ": {"along b": 0.52, "at 4° from [10−1]": 0.55, "at 24° from the normal to the bc plane": 0.6}, "electron_density_of_states_mass_mₑ": 0.55, "effective_density_of_conduction_states_at_300_K_per_cm3": 1e+19, "conduction_bottom_at": "Γ", "distance_to_the_next_conduction_band_eV": 1.76, "hole_mass_mₑ": 11, "hole_masses_by_direction_mₑ": {"at 9° from the normal to the bc plane": 7.0, "at 9° from c": 11, "along b": 27}, "hole_density_of_states_mass_mₑ": 13, "effective_density_of_valence_states_at_300_K_per_cm3": 1.2e+21, "valence_top_at": "near k = (0, 0.23, 0.5)", "distance_to_the_next_valence_band_eV": 0.0}, "ground_state": {"method": "r²SCAN", "program": "dft", "energy_above_hull_meV_per_atom": 0, "magnetic_order": "none"}, "notes_on_the_results": {"notes": ["HSE06 puts the valence top at zone-boundary point k = (0.5, 0, 0), so the holes' masses may differ from these."]}, "run_times": {"this_property": ["r²SCAN single point with band energies, 5 runs (22 atoms, 40 k-points): from 22 s (bands at 65 k-points) to 40 s (bands at 320 k-points) on 16 vCPUs (AMD EPYC), summing to 2.6 min.", "BoltzTraP2, band interpolation and Boltzmann transport (22 atoms, 7 bands, 464 irreducible k-points): 9 s on 4 vCPUs (AMD EPYC).", "Together these used 43 vCPU-minutes."]}}